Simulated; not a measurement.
{"formula": "Ba3SbP", "space_group": "P2_1/c", "property": "refractive index and optical absorption", "method": {"name": "r²SCAN+rVV10 by independent particles, moved to HSE06's gap, without excitons, local fields, phonons or spin–orbit coupling", "program": "dft", "known_error": "In our tests on 54 crystals with direct gaps over 1.2 eV, it missed the refractive index measured below the gap by 3% on average, while Abbe numbers were about a quarter too high, and absorption near the edge was often only half the measured."}, "notes": ["If p, d or f levels of Sb form a band edge, spin–orbit coupling mixes them, which can brighten a weak or forbidden transition, though not one that parity forbids, and can shrink the spread between polarisations.", "The onsets share the error of HSE06's gap. In our tests on 150 semiconductors to which it gave 1 to 4 eV, HSE06 missed the measured gap by 0.3 eV on average, and was up to about 1 eV too narrow in ionic ones.", "Coordinates of k are in the reciprocal axes of the conventional cell.", "The remaining notes are on the crystal's structure and ground state.", "Without spin–orbit coupling, a narrow gap in r²SCAN+rVV10 of a compound of Sb, Te, Hg or Tl can be too wide as well as too narrow."], "values": {"refractive_index_at_long_wavelengths": 2.94, "electronic_permittivity": 8.67, "refractive_index_at_589_nm": 3.62, "refractive_index_at_589_nm_by_polarisation": {"at 28° from c": 3.49, "along b": 3.47, "at 18° from a": 3.91}, "birefringence_at_long_wavelengths": 0.184, "birefringence_at_589_nm": 0.443, "abbe_number": null, "onset_of_direct_absorption_at_1_per_μm_eV": 1.45, "onset_above_band_gap_eV": 0.15, "onset_of_direct_absorption_at_10_per_μm_eV": 1.82, "direct_absorption_at_589_nm_per_μm": 28, "efficiency_of_an_ideal_solar_cell_0.5_μm_thick_by_direct_absorption_percent": 28.5}, "structure": {"cell": {"a": 9.634, "b": 8.948, "c": 9.319, "beta": 100.26}, "sites": [["Ba", "4e", 0.0464, 0.0005, 0.2192], ["Ba", "4e", 0.2602, 0.6109, 0.0783], ["Ba", "4e", 0.3718, 0.2082, 0.9793], ["Sb", "4e", 0.4062, 0.5654, 0.7628], ["P", "4e", 0.0636, 0.216, 0.5159]], "relaxed_in": "r²SCAN+rVV10", "starting_structure": "a calculated one from the Alexandria database"}, "ground_state": {"method": "r²SCAN+rVV10", "program": "dft", "energy_above_hull_meV_per_atom": 29, "magnetic_order": "none"}, "notes_on_the_results": {"notes": ["Every transition is moved up by 0.33 eV, which makes the least direct gap 1.36 eV, as in HSE06. The band gap in HSE06 is 1.30 eV, and without phonons nothing is absorbed between the two.", "The transition across r²SCAN+rVV10's least direct gap, at a point near k = (0.15, 0.24, 0.3), is forbidden or nearly so: its Kane energy 2|p|²/m is under 0.01 eV. The first transition at that point whose mean Kane energy is 1 eV or more lies 1.49 eV higher.", "Some polarisation reaches 1 per μm at 1.43 eV, and at 1.52 eV all of them do, a spread of 0.09 eV. The first polarisation lies along b and the last at 22° from a, 90° apart.", "Up to 8 eV, the mean ε₂, smoothed, has a peak of 9.3 at 2.4 eV.", "Light of 589 nm lies above the direct gap, so the index there is the real part of a complex one, which we haven't tested and which can change fast with the wavelength. The mean index doesn't rise from 656 nm to 486, where it is 3.86 and 3.01, so it has no Abbe number.", "Sunlight (AM1.5G) offers 35.9 mA/cm² above the band gap of 1.30 eV, of which a film 500 nm thick on a mirror, with no reflection at its front, absorbs 31.0 by direct transitions. With only the radiative loss of a perfect absorber with that gap, a film's efficiency would be 28.5%."]}, "run_times": {"this_property": ["HSE06 single point with band energies (20 atoms, 18 k-points, bands at 8 k-points): 45 s on 32 vCPUs (AMD EPYC).", "r²SCAN+rVV10 single point with independent-particle optics, 2 runs (20 atoms, 40 k-points): 47 s (1 k-point for the optics, 95 empty bands) and 22 min (192 empty bands) on 16 vCPUs (AMD EPYC).", "Together these used 6.4 vCPU-hours."]}}